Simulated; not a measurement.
{"formula": "BaCaN4", "space_group": "C2", "property": "relaxed structure and formation energy", "method": {"name": "r²SCAN", "program": "dft", "known_error": "On compounds other than oxides and halides in our tests, it missed measured formation enthalpies by 0.06 eV per atom and volumes by 1.6% on average. Its competing phases and elements may have used any of our builds. Put on one zero, their energies agreed within 0.13 meV per atom in nine of ten, but about one magnetic run in fifty ended in another state."}, "notes": ["A learned potential took the relaxation's first steps, and DFT finished it. No distortion of lower symmetry was looked for, except any that an order of spins or orbitals brings, so the crystal may be unstable against one.", "The hull is built from a list of measured and predicted phases of these elements, in the same method. Most of those were relaxed by a learned potential and then loosely by DFT, which in a few left the potential's cell as it was.", "The states at the Fermi level are averaged over about 0.1 eV.", "A label such as N1 counts that element's sites, in the structure's order.", "The formation energy is relative to bcc Ba, fcc Ca and N₂ molecules.", "Our list of phases has no other structure of this formula, so none was compared."], "caution": "Some of these results are doubtful; see the notes after them.", "values": {"formation_energy_eV_per_atom": -0.616, "energy_above_hull_meV_per_atom": 48, "cohesive_energy_eV_per_atom": 4.5, "band_gap_eV": 0.0, "states_at_fermi_level_per_eV_per_atom": 0.31, "unenhanced_sommerfeld_coefficient_mJ_per_K2_per_mol_of_atoms": 0.73, "density_g_per_cm3": 4.13, "volume_Å3_per_atom": 15.66, "magnetic_order": "antiferromagnetic", "kind_of_order_is_decided_in_this_method": true, "net_moment_μB_per_formula_unit": 0.0, "dimensions_of_bonding": 3, "is_polar": true, "nearest_neighbours_Å": {"N–N": 1.24, "Ca–N": 2.35, "Ba–N": 2.62}, "neighbours": {"Ba": "10 N at 2.62 to 3.00 Å", "Ca": "10 N at 2.35 to 2.90 Å", "N1": "1 N at 1.24 Å, 3 Ca (1 at 2.35, 1 at 2.59 and 1 at 2.90 Å) and 2 Ba at 2.96 and 3.00 Å", "N2": "1 N at 1.24 Å, 3 Ba (1 at 2.62, 1 at 2.84 and 1 at 2.98 Å) and 2 Ca at 2.64 and 2.76 Å"}, "shortest_distances_of_other_pairs_Å": {"Ba–Ca": 3.88, "Ba–Ba": 3.93, "Ca–Ca": 3.93}, "lowest_mixture_of_other_formulas": [{"formula": "BaN2", "space_group": "C2/c", "share_of_atoms": 0.5, "formation_energy_eV_per_atom": -0.68, "structure_is_from": "the Materials Project"}, {"formula": "CaN2", "space_group": "I4/mmm", "share_of_atoms": 0.5, "formation_energy_eV_per_atom": -0.648, "structure_is_from": "the Materials Project"}], "energy_above_that_mixture_meV_per_atom": 48}, "structure": {"cell": {"a": 6.598, "b": 4.261, "c": 6.93, "beta": 105.33}, "sites": [["Ba", "2a", 0, 0, 0], ["Ca", "2b", 0, 0.5881, 0.5], ["N", "4c", 0.199, 0.1686, 0.6714], ["N", "4c", 0.2057, 0.445, 0.2321]], "relaxed_in": "r²SCAN", "before_relaxation": {"source": "a calculated one from the Open Quantum Materials Database", "space_group": "C2", "cell": {"a": 6.581, "b": 4.122, "c": 6.87, "beta": 104.06}, "sites": [["Ba", "2a", 0, 0, 0], ["Ca", "2b", 0, 0.6079, 0.5], ["N", "4c", 0.1943, 0.1767, 0.67], ["N", "4c", 0.2067, 0.4467, 0.235]]}}, "notes_on_the_results": {"notes": ["Through its 10 N, Ba shares faces with 4 Ba and 2 Ca, and edges with 2 Ba and 8 Ca. Through its 10 N, Ca shares faces with 2 Ba and 4 Ca, and edges with 8 Ba and 2 Ca.", "Only some starts reach its moments, and DFT often gives such a metal moments that the real one lacks, so this one's may not be real."]}, "run_times": {"relaxation_and_ground_state": ["The learned potential PET-MAD, first guess at the structure, which DFT may not use (6 atoms): 14 s on 4 vCPUs (AMD EPYC).", "r²SCAN single point, 7 runs (6 atoms): from 12 s (405 k-points, light settings) to 47 s (405 k-points, spin-polarised, light settings) on 4 vCPUs (AMD EPYC), summing to 3.2 min.", "r²SCAN single point, 7 runs (spin-polarised): from 12 s (12 atoms, 200 k-points, light settings) to 30 s (12 atoms, 480 k-points) on 16 vCPUs (AMD EPYC), summing to 2.2 min.", "r²SCAN relaxation, 5 runs: from 19 s (6 atoms, 486 k-points, 5 steps) to 52 s (12 atoms, 225 k-points, spin-polarised, 10 steps) on 16 vCPUs (AMD EPYC), summing to 2.9 min.", "r²SCAN single point with band energies (12 atoms, 480 k-points, bands at 314 k-points, spin-polarised): 44 s on 16 vCPUs (AMD EPYC).", "Together these used 1.8 vCPU-hours."]}}